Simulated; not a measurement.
{"formula": "MgGa2O4", "space_group": "Imma", "property": "point defect", "of": {"defect": "Si on Ga's site", "site": ["Ga", "4e", 0, 0.25, 0.6347]}, "method": {"name": "DD-RSH-CAM supercell at one k-point, with the atoms held where r²SCAN left them after a search in PBEsol, and corrected for its size", "program": "VASP 6.6.1, with our DFT code for the band gap and the permittivities, and pydefect 0.10.1 for the correction", "known_error": "Seventeen donors' levels were 0.19 eV from measured ones on average, but the six deeper than 0.1 eV were 0.4 off and the worst 1.7."}, "notes": ["Charges from +1 to −1 were calculated, in a supercell of 84 atoms whose images lie 10.1 Å apart. There, at one mean-value k-point, away from Γ, VASP relaxed twelve defect structures with PBEsol, and then, with r²SCAN, the best at each charge that the defect held. A relaxation stops, often at its first step in the second functional, once it is predicted to gain under 4 meV more in the first or 8 meV in the second, and that gain is counted. One that runs out of steps may have up to 50 meV left. The size correction (after Kumagai and Oba) uses a static permittivity of 9.1 to 10.5 by axis. Of two sites it is on the one that is lowest at a charge of +1, by 0.12 eV in PBEsol. Its other charges were started only there, and on another site its levels may differ.", "Only the nearest neighbours are listed, so longer bonds may be left out.", "The remaining notes are on the crystal's structure and ground state.", "The gap in r²SCAN is typically 20 to 30% too narrow, by our tests."], "caution": "Some of these results are doubtful; see the notes after them.", "structure": {"cell": {"a": 5.814, "b": 5.898, "c": 8.241}, "sites": [["Mg", "4c", 0.25, 0.25, 0.25], ["Ga", "4a", 0, 0, 0], ["Ga", "4e", 0, 0.25, 0.6347], ["O", "8h", 0, 0.009, 0.2375], ["O", "8i", 0.2359, 0.25, 0.0003]], "relaxed_in": "r²SCAN", "starting_structure": "a calculated one from the Materials Project"}, "values": {"host_band_gap_eV": 6.13, "stable_charges": [1, 0], "transition_levels": [{"charges": "+1/0", "above_valence_band_eV": 6.09, "below_conduction_band_eV": 0.04, "kind": "shallow donor"}]}, "ground_state": {"method": "r²SCAN", "program": "our DFT code", "energy_above_hull_meV_per_atom": 6, "magnetic_order": "none"}, "notes_on_the_results": {"notes": ["VASP then ran DD-RSH-CAM on three of the defect's structures and on the perfect cell, with the atoms held. Those are the states that were stable in r²SCAN or might become so, and the hybrid hasn't tested any other charge. The valence-band top is the perfect cell's highest level, moved by r²SCAN's step from its k-point to the true top, and the gap of 6.1 eV is DD-RSH-CAM's by our DFT code. DD-RSH-CAM's share of exact exchange falls from 100% at short range to 28% at long range, which is the inverse of the crystal's electronic permittivity, and is half way between at 0.3 Å.", "As the Fermi level rises through the gap, the defect's charge goes from +1 to 0. (+1/0) is shallow: no deeper state of its electron was found, and a hydrogen-like model with a calculated band mass of 0.29 free-electron masses binds it by roughly 0.04 eV. No negative state was found to be stable in the gap.", "Counting from the valence-band top, the study from r²SCAN's energies, in HSE06's gap of 4.5 eV, has (+1/0) shallow, about 0.04 eV from the conduction-band bottom by a hydrogen-like model.", "At a charge of +1, it has 4 O at 1.68 Å, where Ga had 4 O at 1.86 to 1.90 Å.", "In DD-RSH-CAM some of the charge is in a band at a charge of 0, so that state is left out.", "These further numbers aren't settled. A state at a charge of 0 isn't counted, since some of the charge is in a band. If it is counted, then by DD-RSH-CAM's own states, at +1, 0 and −1, (+1/0) lies 0.45 eV inside the conduction band. The energy of so spread an electron depends on the cell. At its one k-point, the perfect crystal's lowest empty level lies 1.22 eV above the conduction-band bottom, and the electron gains up to 0.52 eV by exchange with itself.", "A shallow level's depth isn't the hybrid's own, since the model takes its mass and permittivity from the study in r²SCAN. In our tests on nine oxides of Zn, Cd or main-group metals, DD-RSH-CAM's gap was always wider than the measured one, by 0.7 eV on average. So this gap may be too wide, and levels may lie nearer one edge or both than is given.", "The remaining notes are on the crystal's structure and ground state.", "The crystal lies 6 meV per atom above another structure of this formula, one from OQMD in space group P4_122."]}, "run_times": {"this_property": ["Our DFT code, r²SCAN DFPT permittivity and Born charges with their ground state (14 atoms, 4×4×4 k-mesh, further k-points of its own for the field's response): 14 s on 16 vCPUs (AMD EPYC).", "Our DFT code, RPA@r²SCAN dielectric matrix at one q-point with its ground state (14 atoms, 4 k-points, 1,268 empty bands, 150 eV screening cutoff): 9 s on 16 vCPUs (AMD EPYC).", "Our DFT code, DD-RSH-CAM single point (14 atoms, 48 k-points): 24 s on 16 vCPUs (AMD EPYC).", "Our DFT code, DD-RSH-CAM's screened stand-in single point with band energies (14 atoms, 48 k-points, bands at 1 k-point): 27 s on 16 vCPUs (AMD EPYC).", "Our DFT code, r²SCAN single point (14 atoms, 4×4×4 k-mesh): 5 s on 4 vCPUs (Intel Xeon 6975P-C).", "Our DFT code, HSE06 single point with band energies (14 atoms, 48 k-points, bands at 1 k-point): 23 s on 16 vCPUs (AMD EPYC).", "Our DFT code, r²SCAN single point with band energies (14 atoms, 5×5×5 k-mesh, bands at 4 k-points): 8 s on 4 vCPUs (AMD EPYC).", "Our DFT code, r²SCAN DFPT Γ-point phonons, permittivity and Born charges with their ground state (14 atoms, 4×4×4 k-mesh, further k-points of its own for the field's response): 25 s on 16 vCPUs (AMD EPYC).", "pydefect, finite-size charge corrections, 15 runs: 2 to 3 s each on 4 vCPUs (AMD EPYC), summing to 33 s.", "Its runs, timed or not, include those on the perfect crystal, and the semilocal search for the defect's structures."]}}